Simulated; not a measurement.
{"formula": "SrGd2O4", "space_group": "Fd-3m", "property": "refractive index and optical absorption", "method": {"name": "r²SCAN by independent particles, moved to HSE06's gap, without excitons, local fields, phonons or spin–orbit coupling", "program": "dft", "known_error": "We have no test on magnets, and in our tests on 54 other crystals with direct gaps over 1.2 eV, it missed the refractive index measured below the gap by 3% on average."}, "notes": ["In a magnet one shift for all transitions is crude, and those within an ion's own shell, which colour many such crystals, are missing. r²SCAN misplaces the f levels of Gd, so the transitions from or to them are unreliable.", "The remaining notes are on the crystal's structure and ground state.", "The gap in r²SCAN is typically 20 to 30% too narrow, by our tests.", "r²SCAN can choose the wrong magnetic order, or give one to a crystal that really has none."], "caution": "Some of these results are doubtful; see the notes after them.", "structure": {"origin_choice": 2, "cell": {"a": 9.913}, "sites": [["Sr", "8a", 0.125, 0.125, 0.125], ["Gd", "16d", 0.5, 0.5, 0.5], ["O", "32e", 0.2661, 0.2661, 0.2661]], "relaxed_in": "r²SCAN", "starting_structure": "a guess, made by putting other elements into a known structure and scaling its cell"}, "values": {"refractive_index_at_long_wavelengths": 1.88, "electronic_permittivity": 3.53, "refractive_index_at_589_nm": 1.91, "abbe_number": 37, "onset_of_direct_absorption_at_1_per_μm_eV": 5.23, "onset_above_band_gap_eV": 0.34, "onset_of_direct_absorption_at_10_per_μm_eV": 5.69, "direct_absorption_at_589_nm_per_μm": 0, "efficiency_of_an_ideal_solar_cell_0.5_μm_thick_by_direct_absorption_percent": 0.0}, "ground_state": {"method": "r²SCAN", "program": "dft", "energy_above_hull_meV_per_atom": 26, "magnetic_order": "antiferromagnetic"}, "notes_on_the_results": {"notes": ["Every transition is moved up by 1.09 eV, which makes the least direct gap 5.14 eV, as in HSE06. The band gap in HSE06 is 4.88 eV, and without phonons nothing is absorbed between the two.", "The transition across r²SCAN's least direct gap, at Γ, is allowed: its Kane energy 2|p|²/m is 1.04 eV, as a mean over polarisations. Another strong transition lies only 0.10 eV higher, and isn't counted.", "The polarisations' onsets lie close together: their spread, from where one reaches 1 per μm to where all do, is 0.08 eV.", "Up to 12 eV, the mean ε₂, smoothed, has peaks of 3.4 at 6.8 eV, 4.5 at 8.7 eV and 3.9 at 11.2 eV.", "The order of its spins splits polarisations that the given structure makes alike, so the spread of the onsets is unsure, and the birefringence may owe something to that order.", "The onsets share the error of HSE06's gap. In our tests on crystals other than halides to which it gave 4 to 6 eV, HSE06 missed 14 measured band gaps by 0.4 eV on average, nearly always too narrow, and 28 edges of absorption by as much, either way.", "The remaining notes are on the crystal's structure and ground state.", "The crystal lies 26 meV per atom above another structure of this formula, a measured one (COD 1532402) in space group Pnma."]}, "run_times": {"this_property": ["HSE06 single point with band energies (14 atoms, 3×3×3 k-mesh, bands at 2 k-points, spin-polarised): 32 s on 16 vCPUs (AMD EPYC).", "r²SCAN single point with independent-particle optics, 2 runs (14 atoms, 6×6×6 k-mesh, spin-polarised): 44 s (1 k-point for the optics, 85 empty bands) and 6.3 min (108 empty bands) on 16 vCPUs (AMD EPYC).", "Together these used 2.0 vCPU-hours."]}}